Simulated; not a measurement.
{"formula": "BaGa2As2", "space_group": "P2_1/c", "property": "refractive index and optical absorption", "method": {"name": "r²SCAN+rVV10 by independent particles, moved to HSE06's gap, without excitons, local fields, phonons or spin–orbit coupling", "program": "dft", "known_error": "In our tests on 54 crystals with direct gaps over 1.2 eV, it missed the refractive index measured below the gap by 3% on average, while Abbe numbers were about a quarter too high, and absorption near the edge was often only half the measured."}, "notes": ["The onsets share the error of HSE06's gap. In our tests on 150 semiconductors to which it gave 1 to 4 eV, HSE06 missed the measured gap by 0.3 eV on average, and was up to about 1 eV too narrow in ionic ones.", "Coordinates of k are in the reciprocal axes of the conventional cell.", "The remaining notes are on the crystal's structure and ground state.", "The gap in r²SCAN+rVV10 is typically 20 to 30% too narrow, by our tests."], "caution": "Some of these results are doubtful; see the notes after them.", "structure": {"cell": {"a": 7.475, "b": 9.888, "c": 7.627, "beta": 115.39}, "sites": [["Ba", "4e", 0.0867, 0.1009, 0.2808], ["Ga", "4e", 0.4378, 0.0137, 0.7593], ["Ga", "4e", 0.4446, 0.7101, 0.8691], ["As", "4e", 0.2351, 0.6805, 0.0488], ["As", "4e", 0.2881, 0.1106, 0.9695]], "relaxed_in": "r²SCAN+rVV10", "starting_structure": "a measured one from the Crystallography Open Database"}, "values": {"refractive_index_at_long_wavelengths": 3.4, "electronic_permittivity": 11.6, "refractive_index_at_589_nm": 4.54, "refractive_index_at_589_nm_by_polarisation": {"at 11° from a": 4.16, "at 14° from c": 4.57, "along b": 4.87}, "birefringence_at_long_wavelengths": 0.225, "birefringence_at_589_nm": 0.71, "abbe_number": null, "onset_of_direct_absorption_at_1_per_μm_eV": 1.96, "onset_above_band_gap_eV": 0.22, "onset_of_direct_absorption_at_10_per_μm_eV": 2.16, "direct_absorption_at_589_nm_per_μm": 6.7, "efficiency_of_an_ideal_solar_cell_0.5_μm_thick_by_direct_absorption_percent": 21.7}, "ground_state": {"method": "r²SCAN+rVV10", "program": "dft", "energy_above_hull_meV_per_atom": 0, "magnetic_order": "none"}, "notes_on_the_results": {"notes": ["Every transition is moved up by 0.27 eV, which makes the least direct gap 1.85 eV, as in HSE06. The band gap in HSE06 is 1.74 eV, and without phonons nothing is absorbed between the two.", "The transition across r²SCAN+rVV10's least direct gap, at a point near k = (0.2, 0.32, −0.14), is weak: its Kane energy 2|p|²/m is 0.26 eV, as a mean over polarisations. The first transition at that point whose mean Kane energy is 1 eV or more lies 0.65 eV higher.", "Some polarisation reaches 1 per μm at 1.88 eV, and at 2.00 eV all of them do, a spread of 0.12 eV. The first polarisation lies along b and the last at 29° from c, 90° apart.", "Up to 9 eV, the mean ε₂, smoothed, has a peak of 18 at 4.3 eV.", "Light of 589 nm lies above the direct gap, so the index there is the real part of a complex one, which we haven't tested and which can change fast with the wavelength. The mean index rises by 0.3923 from 656 to 486 nm, for an Abbe number of 9.0, which doesn't count, since the crystal absorbs at or near those wavelengths.", "Sunlight (AM1.5G) offers 21.4 mA/cm² above the band gap of 1.74 eV, of which a film 500 nm thick on a mirror, with no reflection at its front, absorbs 16.5 by direct transitions. With only the radiative loss of a perfect absorber with that gap, a film's efficiency would be 21.7%.", "The remaining notes are on the crystal's structure and ground state.", "Learned potentials relaxed some other structures of this formula and put them higher, and DFT didn't calculate them, so one may still be lower."]}, "run_times": {"this_property": ["HSE06 single point with band energies (20 atoms, 45 k-points, bands at 4 k-points): 52 s on 32 vCPUs (AMD EPYC).", "r²SCAN+rVV10 single point with independent-particle optics, 2 runs (20 atoms, 45 k-points): 26 s (1 k-point for the optics, 56 empty bands) and 5.4 min (113 empty bands) on 16 vCPUs (AMD EPYC).", "Together these used 2.0 vCPU-hours."]}}